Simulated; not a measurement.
{"pair": "S–Te", "atomic_numbers": [16, 52], "series": ["Short-range repulsion between S and another atom", "Short-range repulsion between Te and another atom"], "about": "The energy of two neutral atoms as they're pushed together, over that of the separate atoms in the same method. It sets how an ion scatters and slows in plasma etching, sputtering and implantation. Each value is that of the lowest electronic state found with the nuclei at rest. A real collision can be too fast to stay in that state, and can eject electrons, and in a solid the neighbours change the last few eV.", "method": "All-electron calculations in PySCF, spin-unrestricted, with scalar relativity (spin-free X2C), Gaussian nuclei, density fitting and no spin–orbit coupling. The basis is Dyall's uncontracted all-electron triple-zeta one, to which we added even-tempered diffuse functions, and d and f functions in its gaps. It has no counterpoise correction. Of the functionals, r²SCAN is the main one, and only ωB97M-V has a term for dispersion.", "search": "At each distance r²SCAN searched the spins and the numbers of filled σ, π, δ and φ orbitals, in the like double-zeta basis, with real orbitals and the symmetry C2v. It moved one electron at a time, tried the neighbouring distances' configurations and orbitals, and tried opposite spins on the two atoms. The other methods ranked up to twelve of its configurations within 2 eV of its lowest, in that basis. Its own lowest few and each of theirs were then run in the triple-zeta basis, where each method gives its lowest. They all start from r²SCAN's orbitals, so they can miss a state that it puts higher or lacks, as where Hartree–Fock would part the two spins further, or slide into another of the same symmetry. No solution's stability was tested, so one may be a saddle point, and too high. For each free atom, up to eight within 2 eV were run in every method. A d-block atom was also run from every high-spin filling of its s and d orbitals, and of their hybrids. Under about 100 eV, Hartree–Fock then made a like search of its own for the pair, and gives the lower of its two results. MP2 and CCSD(T) weren't run on that search's states.", "correlated_methods": "CCSD(T) is unrestricted MP2 in the triple-zeta basis, plus the difference between CCSD(T) and MP2 in the double-zeta one, without its highest empty orbitals. For the pair it's the lowest over the configurations that are lowest in r²SCAN, ωB97M-V or MP2. A run with an amplitude over 0.6 has broken down, and isn't counted, for the pair or for an atom. CCSD(T) also needs the same Hartree–Fock determinant in both bases. So under 100 eV it isn't given where a jump in the difference between their MP2 correlation energies suggests otherwise, as at about 0.2% of points. MP2 and CCSD(T) correlate the outer 22 of the 68 electrons, and are given only at distances where a gap still lies between those and the rest. In MP2 tests of four heavy pairs that freeze shallow shells, that raised the repulsion by up to 4% at 20 to 110 eV, and by up to 16% at a few eV.", "formulas": "ZBL, Kr–C and Molière aren't calculations of this pair. They're the general screened Coulomb formulas that simulators of sputtering and implantation use, with the last two on Firsov's screening length, as in SDTrimSP's manual (Mutzke et al., report IPP 2019-02).", "numerical_checks": "A sample of 89 pairs was searched again, about twice as widely. Atoms with open d shells are the hardest to search, and there is one such atom in 39 of those pairs, and two in 14. Of the sample's 1845 distances, the second search was over 0.05 eV lower at 5 (at worst by 0.08 eV, for Mg–La at 2.2 Å, or 4% of its energy of 2.11 eV), and the first at 4 (at worst by 0.12 eV, for Br–Zr at 2 Å, or 7.1% of its energy of -1.67 eV). At 24 test geometries of 12 pairs, a much finer grid, exact integrals on the same density, and dropping fewer nearly dependent functions each moved r²SCAN's repulsion by at most 0.004 eV, and at most 0.7%.", "lab_check": "This sort of pair hasn't been checked against measurements, which we have only for pairs of noble gases. Pairs of noble gases missed our check against 26 curves of 14 pairs, which were fitted to the scattering of fast beams between 1954 and 1974, and mostly come from one review (Leonas, Sov. Phys. Usp. 15, 266 (1973)). At the middles of those curves, from 0.4 to 78 eV, r²SCAN's closest approach is off by a mean 5.4% (the mark was 5%, the signed mean is +3.7% and the worst 13%), CCSD(T)'s by 5.4% and the ZBL formula's by 9.7%. In its changes between pairs, of a mean 0.61 Å, r²SCAN is off by 21% (the mark was a third), with the right sign in 219 of the 222 over 0.1 Å.", "doubts": ["Some of these results are doubtful; see the notes after them."], "free_atoms_in_r²SCAN": {"S": {"spin": 2, "highest_filled_level_eV": -6.39}, "Te": {"spin": 2, "highest_filled_level_eV": -5.5}}, "energies_eV": [{"distance_Å": 0.25, "r²SCAN": 8734.6, "LDA": 8712.4, "PBE0": 8730.4, "ωB97M-V": 8735.3, "Hartree–Fock": 8749.3, "ZBL": 8802.4, "Kr–C": 8587.2, "Molière": 8588.5}, {"distance_Å": 0.3, "r²SCAN": 5834.1, "LDA": 5814.5, "PBE0": 5831.1, "ωB97M-V": 5835.3, "Hartree–Fock": 5849.9, "ZBL": 5716.3, "Kr–C": 5608.8, "Molière": 5807.5}, {"distance_Å": 0.35, "r²SCAN": 3985.8, "LDA": 3969.1, "PBE0": 3983.4, "ωB97M-V": 3987.1, "Hartree–Fock": 3999.8, "ZBL": 3874.1, "Kr–C": 3814.9, "Molière": 4109.8}, {"distance_Å": 0.4, "r²SCAN": 2797.0, "LDA": 2782.5, "PBE0": 2795.4, "ωB97M-V": 2798.3, "Hartree–Fock": 2811.0, "MP2": 2803.7, "CCSD(T)": 2805.3, "ZBL": 2714.6, "Kr–C": 2676.2, "Molière": 3003.1}, {"distance_Å": 0.45, "r²SCAN": 2029.9, "LDA": 2017.6, "PBE0": 2028.6, "ωB97M-V": 2031.2, "Hartree–Fock": 2041.9, "MP2": 2036.8, "CCSD(T)": 2037.7, "ZBL": 1954.0, "Kr–C": 1924.5, "Molière": 2245.8}, {"distance_Å": 0.5, "r²SCAN": 1517.4, "LDA": 1506.7, "PBE0": 1516.3, "ωB97M-V": 1518.8, "Hartree–Fock": 1528.6, "MP2": 1523.7, "CCSD(T)": 1524.5, "ZBL": 1437.7, "Kr–C": 1412.7, "Molière": 1708.4}, {"distance_Å": 0.6, "r²SCAN": 903.8, "LDA": 895.1, "PBE0": 902.8, "ωB97M-V": 904.4, "Hartree–Fock": 913.0, "MP2": 908.4, "CCSD(T)": 909.0, "ZBL": 819.6, "Kr–C": 800.0, "Molière": 1024.9}, {"distance_Å": 0.7, "r²SCAN": 542.4, "LDA": 535.7, "PBE0": 541.4, "ωB97M-V": 542.8, "Hartree–Fock": 548.6, "MP2": 544.5, "CCSD(T)": 545.2, "ZBL": 492.3, "Kr–C": 477.1, "Molière": 635.5}, {"distance_Å": 0.8, "r²SCAN": 334.0, "LDA": 329.1, "PBE0": 333.5, "ωB97M-V": 334.5, "Hartree–Fock": 338.9, "MP2": 334.9, "CCSD(T)": 335.6, "ZBL": 307.4, "Kr–C": 295.8, "Molière": 403.0}, {"distance_Å": 0.9, "r²SCAN": 215.0, "LDA": 211.1, "PBE0": 214.6, "ωB97M-V": 215.4, "Hartree–Fock": 219.1, "MP2": 215.2, "CCSD(T)": 216.0, "ZBL": 197.8, "Kr–C": 188.9, "Molière": 259.8}, {"distance_Å": 1.0, "r²SCAN": 143.1, "LDA": 139.9, "PBE0": 142.9, "ωB97M-V": 143.5, "Hartree–Fock": 147.0, "MP2": 143.2, "CCSD(T)": 143.9, "ZBL": 130.4, "Kr–C": 123.4, "Molière": 169.7}, {"distance_Å": 1.1, "r²SCAN": 96.8, "LDA": 93.99, "PBE0": 96.62, "ωB97M-V": 97.14, "Hartree–Fock": 100.4, "MP2": 96.87, "CCSD(T)": 97.53, "ZBL": 87.79, "Kr–C": 81.98, "Molière": 111.9}, {"distance_Å": 1.2, "r²SCAN": 65.16, "LDA": 62.67, "PBE0": 64.98, "ωB97M-V": 65.42, "Hartree–Fock": 68.53, "MP2": 65.18, "CCSD(T)": 65.81, "ZBL": 60.19, "Kr–C": 55.2, "Molière": 74.43}, {"distance_Å": 1.3, "r²SCAN": 42.81, "LDA": 40.61, "PBE0": 42.65, "ωB97M-V": 43.02, "Hartree–Fock": 45.91, "MP2": 42.8, "CCSD(T)": 43.39, "ZBL": 41.96, "Kr–C": 37.56, "Molière": 49.85}, {"distance_Å": 1.4, "r²SCAN": 26.98, "LDA": 25.06, "PBE0": 26.86, "ωB97M-V": 27.16, "Hartree–Fock": 29.81, "MP2": 26.97, "CCSD(T)": 27.51, "ZBL": 29.7, "Kr–C": 25.77, "Molière": 33.59}, {"distance_Å": 1.5, "r²SCAN": 15.95, "LDA": 14.28, "PBE0": 15.87, "ωB97M-V": 16.12, "Hartree–Fock": 18.56, "MP2": 15.97, "CCSD(T)": 16.44, "ZBL": 21.32, "Kr–C": 17.8, "Molière": 22.75}, {"distance_Å": 1.6, "r²SCAN": 8.426, "LDA": 6.965, "PBE0": 8.39, "ωB97M-V": 8.606, "Hartree–Fock": 10.88, "MP2": 8.487, "CCSD(T)": 8.91, "ZBL": 15.5, "Kr–C": 12.37, "Molière": 15.47}, {"distance_Å": 1.8, "r²SCAN": 0.18, "LDA": -1.016, "PBE0": 0.213, "ωB97M-V": 0.389, "Hartree–Fock": 2.47, "MP2": 0.335, "CCSD(T)": 0.665, "ZBL": 8.476, "Kr–C": 6.05, "Molière": 7.241}, {"distance_Å": 2.0, "r²SCAN": -3.008, "LDA": -4.079, "PBE0": -2.918, "ωB97M-V": -2.743, "Hartree–Fock": -0.704, "MP2": -2.772, "CCSD(T)": -2.515, "ZBL": 4.821, "Kr–C": 3.001, "Molière": 3.431}, {"distance_Å": 2.2, "r²SCAN": -3.828, "LDA": -4.856, "PBE0": -3.684, "ωB97M-V": -3.478, "Hartree–Fock": -1.392, "MP2": -3.544, "CCSD(T)": -3.339, "ZBL": 2.83, "Kr–C": 1.505, "Molière": 1.642}], "closest_approach": {"about": "The turning point of a head-on collision with that energy in the centre-of-mass frame, by interpolating each method's energies.", "values": [{"energy_eV": 1, "distance_Å": {"r²SCAN": 1.769, "LDA": 1.729, "PBE0": 1.769, "ωB97M-V": 1.776, "Hartree–Fock": 1.864, "MP2": 1.774, "CCSD(T)": 1.786, "ZBL": 2.619, "Kr–C": 2.32, "Molière": 2.336}, "formulas'_errors_in_%_of_r²SCAN's_distance": {"ZBL": 48.1, "Kr–C": 31.2, "Molière": 32.1}, "of_the_methods_but_Hartree–Fock": {"spread_in_%_of_r²SCAN's_distance": 3.3, "against_ZBL": "all stop the atoms closer together"}}, {"energy_eV": 3, "distance_Å": {"r²SCAN": 1.709, "LDA": 1.677, "PBE0": 1.709, "ωB97M-V": 1.714, "Hartree–Fock": 1.78, "MP2": 1.712, "CCSD(T)": 1.722, "ZBL": 2.178, "Kr–C": 2.0, "Molière": 2.036}, "formulas'_errors_in_%_of_r²SCAN's_distance": {"ZBL": 27.4, "Kr–C": 17.0, "Molière": 19.2}, "of_the_methods_but_Hartree–Fock": {"spread_in_%_of_r²SCAN's_distance": 2.6, "against_ZBL": "all stop the atoms closer together"}}, {"energy_eV": 10, "distance_Å": {"r²SCAN": 1.575, "LDA": 1.553, "PBE0": 1.575, "ωB97M-V": 1.578, "Hartree–Fock": 1.614, "MP2": 1.576, "CCSD(T)": 1.583, "ZBL": 1.744, "Kr–C": 1.659, "Molière": 1.715}, "formulas'_errors_in_%_of_r²SCAN's_distance": {"ZBL": 10.7, "Kr–C": 5.3, "Molière": 8.8}, "of_the_methods_but_Hartree–Fock": {"spread_in_%_of_r²SCAN's_distance": 1.9, "against_ZBL": "all stop the atoms closer together"}}, {"energy_eV": 30, "distance_Å": {"r²SCAN": 1.378, "LDA": 1.364, "PBE0": 1.377, "ωB97M-V": 1.379, "Hartree–Fock": 1.399, "MP2": 1.378, "CCSD(T)": 1.382, "ZBL": 1.397, "Kr–C": 1.359, "Molière": 1.429}, "formulas'_errors_in_%_of_r²SCAN's_distance": {"ZBL": 1.4, "Kr–C": -1.3, "Molière": 3.7}, "of_the_methods_but_Hartree–Fock": {"spread_in_%_of_r²SCAN's_distance": 1.3, "against_ZBL": "all stop the atoms closer together"}}, {"energy_eV": 100, "distance_Å": {"r²SCAN": 1.092, "LDA": 1.084, "PBE0": 1.091, "ωB97M-V": 1.093, "Hartree–Fock": 1.101, "MP2": 1.092, "CCSD(T)": 1.094, "ZBL": 1.067, "Kr–C": 1.051, "Molière": 1.127}, "formulas'_errors_in_%_of_r²SCAN's_distance": {"ZBL": -2.3, "Kr–C": -3.7, "Molière": 3.3}, "of_the_methods_but_Hartree–Fock": {"spread_in_%_of_r²SCAN's_distance": 0.8, "against_ZBL": "all stop the atoms farther apart"}}, {"energy_eV": 300, "distance_Å": {"r²SCAN": 0.824, "LDA": 0.82, "PBE0": 0.823, "ωB97M-V": 0.824, "Hartree–Fock": 0.827, "MP2": 0.824, "CCSD(T)": 0.825, "ZBL": 0.805, "Kr–C": 0.797, "Molière": 0.867}, "formulas'_errors_in_%_of_r²SCAN's_distance": {"ZBL": -2.2, "Kr–C": -3.2, "Molière": 5.3}, "of_the_methods_but_Hartree–Fock": {"spread_in_%_of_r²SCAN's_distance": 0.5, "against_ZBL": "all stop the atoms farther apart"}}, {"energy_eV": 1000, "distance_Å": {"r²SCAN": 0.58, "LDA": 0.578, "PBE0": 0.58, "ωB97M-V": 0.58, "Hartree–Fock": 0.582, "MP2": 0.581, "CCSD(T)": 0.581, "ZBL": 0.563, "Kr–C": 0.56, "Molière": 0.605}, "formulas'_errors_in_%_of_r²SCAN's_distance": {"ZBL": -2.9, "Kr–C": -3.5, "Molière": 4.3}, "of_the_methods_but_Hartree–Fock": {"spread_in_%_of_r²SCAN's_distance": 0.5, "against_ZBL": "all stop the atoms farther apart"}}, {"energy_eV": 3000, "distance_Å": {"r²SCAN": 0.3897, "LDA": 0.389, "PBE0": 0.3896, "ωB97M-V": 0.3898, "Hartree–Fock": 0.3904, "ZBL": 0.3855, "Kr–C": 0.3835, "Molière": 0.4002}, "formulas'_errors_in_%_of_r²SCAN's_distance": {"ZBL": -1.1, "Kr–C": -1.6, "Molière": 2.7}, "of_the_methods_but_Hartree–Fock": {"spread_in_%_of_r²SCAN's_distance": 0.2, "against_ZBL": "all stop the atoms farther apart"}}]}, "momentum_transfer_cross_section": {"about": "The classical scattering integral of 1 − cos θ over the impact area, at that energy in the centre-of-mass frame, by our own quadrature. A calculated curve counts only where it's positive, so the pair's attraction is left out. The nuclear stopping is the energy that the moving atom loses to one at rest, integrated over the impact area, and so is that area times half its loss in a head-on collision. It's for the elements' mean masses, and leaves out electronic stopping.", "values": [{"energy_eV": 100, "area_Å²": {"r²SCAN": 4.45, "LDA": 4.38, "PBE0": 4.44, "ωB97M-V": 4.45, "Hartree–Fock": 4.53, "MP2": 4.45, "CCSD(T)": 4.46, "ZBL": 4.22, "Kr–C": 4.08, "Molière": 4.63}, "formulas'_errors_in_%_of_r²SCAN's_area": {"ZBL": -5.2, "Kr–C": -8.3, "Molière": 4.0}, "nuclear_stopping": {"S on Te": {"energy_in_the_laboratory_eV": 125, "eV_Å²": {"r²SCAN": 179.0, "ZBL": 169.0}}, "Te on S": {"energy_in_the_laboratory_eV": 498, "eV_Å²": {"r²SCAN": 711.0, "ZBL": 674.0}}}}, {"energy_eV": 300, "area_Å²": {"r²SCAN": 2.63, "LDA": 2.6, "PBE0": 2.63, "ωB97M-V": 2.63, "Hartree–Fock": 2.65, "MP2": 2.63, "CCSD(T)": 2.63, "ZBL": 2.48, "Kr–C": 2.42, "Molière": 2.84}, "formulas'_errors_in_%_of_r²SCAN's_area": {"ZBL": -5.8, "Kr–C": -7.8, "Molière": 8.2}, "nuclear_stopping": {"S on Te": {"energy_in_the_laboratory_eV": 375, "eV_Å²": {"r²SCAN": 317.0, "ZBL": 298.0}}, "Te on S": {"energy_in_the_laboratory_eV": 1494, "eV_Å²": {"r²SCAN": 1260.0, "ZBL": 1190.0}}}}, {"energy_eV": 1000, "area_Å²": {"r²SCAN": 1.35, "LDA": 1.34, "PBE0": 1.34, "ωB97M-V": 1.35, "Hartree–Fock": 1.35, "MP2": 1.35, "CCSD(T)": 1.35, "ZBL": 1.26, "Kr–C": 1.25, "Molière": 1.47}, "formulas'_errors_in_%_of_r²SCAN's_area": {"ZBL": -6.0, "Kr–C": -7.5, "Molière": 9.6}, "nuclear_stopping": {"S on Te": {"energy_in_the_laboratory_eV": 1251, "eV_Å²": {"r²SCAN": 541.0, "ZBL": 508.0}}, "Te on S": {"energy_in_the_laboratory_eV": 4980, "eV_Å²": {"r²SCAN": 2150.0, "ZBL": 2020.0}}}}, {"energy_eV": 3000, "area_Å²": {"r²SCAN": 0.645, "LDA": 0.642, "PBE0": 0.644, "ωB97M-V": 0.645, "Hartree–Fock": 0.647, "ZBL": 0.621, "Kr–C": 0.615, "Molière": 0.697}, "formulas'_errors_in_%_of_r²SCAN's_area": {"ZBL": -3.6, "Kr–C": -4.6, "Molière": 8.2}, "nuclear_stopping": {"S on Te": {"energy_in_the_laboratory_eV": 3754, "eV_Å²": {"r²SCAN": 777.0, "ZBL": 749.0}}, "Te on S": {"energy_in_the_laboratory_eV": 14940, "eV_Å²": {"r²SCAN": 3090.0, "ZBL": 2980.0}}}}]}, "electronic_states": {"about": "In r²SCAN. The screening is the energy as a share of the bare nuclei's repulsion. The spin is the excess of electrons with one spin over those with the other, or 2S. Where S² is well over S(S + 1), the determinant mixes several spin states, and its spin needn't be the true ground state's. Other methods' spins are given where their lowest configuration's differs. A dipole is positive if the second atom's end is. The next configuration's energy is over the lowest's, and is given only where one that was run lies within 1 eV. It has to differ in its numbers of σ, π, δ or φ electrons, or of doubly filled orbitals.", "values": [{"distance_Å": 0.25, "screening": 0.182, "electrons": "28 σ, 28 π, 12 δ", "spin": 0, "S²": 0.0, "highest_filled_level_eV": -2.97, "dipole_D": 4.21, "next_configuration_eV": 0.95, "starts_tried": 11}, {"distance_Å": 0.3, "screening": 0.146, "electrons": "27 σ, 29 π, 12 δ", "spin": 2, "S²": 2.0, "highest_filled_level_eV": -2.65, "dipole_D": 1.74, "spin_in_other_methods": {"LDA": 0, "ωB97M-V": 0}, "next_configuration_eV": 0.19, "starts_tried": 18}, {"distance_Å": 0.35, "screening": 0.116, "electrons": "28 σ, 28 π, 12 δ", "spin": 0, "S²": 0.63, "highest_filled_level_eV": -2.02, "dipole_D": 2.3, "spin_in_other_methods": {"Hartree–Fock": 2}, "next_configuration_eV": 0.29, "starts_tried": 14}, {"distance_Å": 0.4, "screening": 0.0934, "electrons": "28 σ, 28 π, 12 δ", "spin": 0, "S²": 0.0, "highest_filled_level_eV": -0.71, "dipole_D": -2.64, "spin_in_other_methods": {"Hartree–Fock": 2}, "next_configuration_eV": 0.91, "starts_tried": 17}, {"distance_Å": 0.45, "screening": 0.0762, "electrons": "28 σ, 29 π, 11 δ", "spin": 2, "S²": 2.0, "highest_filled_level_eV": -2.07, "dipole_D": -2.67, "spin_in_other_methods": {"Hartree–Fock": 4}, "next_configuration_eV": 0.77, "starts_tried": 23}, {"distance_Å": 0.5, "screening": 0.0633, "electrons": "28 σ, 30 π, 10 δ", "spin": 4, "S²": 6.01, "highest_filled_level_eV": -3.14, "dipole_D": -3.12, "starts_tried": 22}, {"distance_Å": 0.6, "screening": 0.0453, "electrons": "30 σ, 29 π, 9 δ", "spin": 2, "S²": 2.01, "highest_filled_level_eV": -3.12, "dipole_D": -0.63, "starts_tried": 24}, {"distance_Å": 0.7, "screening": 0.0317, "electrons": "30 σ, 30 π, 8 δ", "spin": 2, "S²": 2.01, "highest_filled_level_eV": -3.62, "dipole_D": -0.1, "next_configuration_eV": 0.41, "starts_tried": 20}, {"distance_Å": 0.8, "screening": 0.0223, "electrons": "30 σ, 30 π, 8 δ", "spin": 2, "S²": 2.01, "highest_filled_level_eV": -3.63, "dipole_D": 0.8, "next_configuration_eV": 0.87, "starts_tried": 19}, {"distance_Å": 0.9, "screening": 0.0161, "electrons": "30 σ, 30 π, 8 δ", "spin": 2, "S²": 2.01, "highest_filled_level_eV": -3.65, "dipole_D": 0.79, "starts_tried": 17}, {"distance_Å": 1.0, "screening": 0.0119, "electrons": "30 σ, 30 π, 8 δ", "spin": 2, "S²": 2.01, "highest_filled_level_eV": -3.72, "dipole_D": 0.35, "starts_tried": 16}, {"distance_Å": 1.1, "screening": 0.00889, "electrons": "30 σ, 30 π, 8 δ", "spin": 2, "S²": 2.01, "highest_filled_level_eV": -3.8, "dipole_D": -0.13, "starts_tried": 16}, {"distance_Å": 1.2, "screening": 0.00653, "electrons": "30 σ, 30 π, 8 δ", "spin": 2, "S²": 2.01, "highest_filled_level_eV": -3.89, "dipole_D": -0.43, "starts_tried": 26}, {"distance_Å": 1.3, "screening": 0.00464, "electrons": "30 σ, 30 π, 8 δ", "spin": 2, "S²": 2.01, "highest_filled_level_eV": -4.0, "dipole_D": -0.5, "starts_tried": 26}, {"distance_Å": 1.4, "screening": 0.00315, "electrons": "30 σ, 30 π, 8 δ", "spin": 2, "S²": 2.01, "highest_filled_level_eV": -4.15, "dipole_D": -0.38, "starts_tried": 24}, {"distance_Å": 1.5, "screening": 0.002, "electrons": "30 σ, 30 π, 8 δ", "spin": 2, "S²": 2.01, "highest_filled_level_eV": -4.33, "dipole_D": -0.15, "starts_tried": 24}, {"distance_Å": 1.6, "screening": 0.00113, "electrons": "30 σ, 30 π, 8 δ", "spin": 2, "S²": 2.01, "highest_filled_level_eV": -4.55, "dipole_D": 0.12, "starts_tried": 24}, {"distance_Å": 1.8, "screening": 2.7e-05, "electrons": "30 σ, 30 π, 8 δ", "spin": 2, "S²": 2.01, "highest_filled_level_eV": -5.01, "dipole_D": 0.68, "starts_tried": 24}, {"distance_Å": 2.0, "screening": -0.000502, "electrons": "30 σ, 30 π, 8 δ", "spin": 2, "S²": 2.01, "highest_filled_level_eV": -5.45, "dipole_D": 1.14, "starts_tried": 24}, {"distance_Å": 2.2, "screening": -0.000703, "electrons": "30 σ, 30 π, 8 δ", "spin": 2, "S²": 2.01, "highest_filled_level_eV": -5.85, "dipole_D": 1.47, "starts_tried": 28}]}, "convergence_with_the_basis": [{"distance_Å": 0.4, "r²SCAN_eV": {"double_zeta": 2823.6, "triple_zeta": 2797.0, "quadruple_zeta": 2791.7}, "triple_over_quadruple_in_%": 0.2}, {"distance_Å": 0.8, "r²SCAN_eV": {"double_zeta": 338.1, "triple_zeta": 334.0, "quadruple_zeta": 333.5}, "triple_over_quadruple_in_%": 0.2}, {"distance_Å": 1.4, "r²SCAN_eV": {"double_zeta": 27.33, "triple_zeta": 26.98, "quadruple_zeta": 26.9}, "triple_over_quadruple_in_%": 0.3}, {"distance_Å": 1.6, "r²SCAN_eV": {"double_zeta": 8.599, "triple_zeta": 8.426, "quadruple_zeta": 8.38}, "triple_over_quadruple_in_%": 0.5}], "against_VASP": {"about": "How close VASP's PAW files can come. These are other runs than those above: r²SCAN without spin and with Fermi smearing of 0.3 eV, for the pair and its atoms, so that both codes treat spin and occupations alike. The values are free energies. VASP had its PBE-made files, a cubic box of 11 Å and the stated cutoff. Its error is against PySCF with all electrons, and includes those of its frozen cores, its overlapping spheres, its cutoff and its box, and that of PySCF's basis. The box's reached 3.5% in tests with Cs, at 3 eV. VASP's error is given as a percentage only where the all-electron repulsion is over 3 eV. A null is a run that didn't converge or finish, as VASP's may not where its spheres overlap far.", "values": [{"distance_Å": 0.9, "all_electrons_eV": 214.7, "VASP_eV": {"S and Te at 400 eV": 196.9, "S_h and Te_sv_GW at 900 eV": 180.6}, "error_in_%": {"S and Te at 400 eV": -8.3, "S_h and Te_sv_GW at 900 eV": -15.9}}, {"distance_Å": 1.0, "all_electrons_eV": 142.8, "VASP_eV": {"S and Te at 400 eV": 147.0, "S_h and Te_sv_GW at 900 eV": 131.2}, "error_in_%": {"S and Te at 400 eV": 2.9, "S_h and Te_sv_GW at 900 eV": -8.1}}, {"distance_Å": 1.1, "all_electrons_eV": 96.52, "VASP_eV": {"S and Te at 400 eV": 106.2, "S_h and Te_sv_GW at 900 eV": 93.88}, "error_in_%": {"S and Te at 400 eV": 10.1, "S_h and Te_sv_GW at 900 eV": -2.7}}, {"distance_Å": 1.2, "all_electrons_eV": 64.86, "VASP_eV": {"S and Te at 400 eV": 73.03, "S_h and Te_sv_GW at 900 eV": 64.52}, "error_in_%": {"S and Te at 400 eV": 12.6, "S_h and Te_sv_GW at 900 eV": -0.5}}, {"distance_Å": 1.3, "all_electrons_eV": 42.5, "VASP_eV": {"S and Te at 400 eV": 47.4, "S_h and Te_sv_GW at 900 eV": 42.38}, "error_in_%": {"S and Te at 400 eV": 11.5, "S_h and Te_sv_GW at 900 eV": -0.3}}, {"distance_Å": 1.4, "all_electrons_eV": 26.66, "VASP_eV": {"S and Te at 400 eV": 29.06, "S_h and Te_sv_GW at 900 eV": 26.48}, "error_in_%": {"S and Te at 400 eV": 9.0, "S_h and Te_sv_GW at 900 eV": -0.7}}, {"distance_Å": 1.5, "all_electrons_eV": 15.61, "VASP_eV": {"S and Te at 400 eV": 16.64, "S_h and Te_sv_GW at 900 eV": 15.44}, "error_in_%": {"S and Te at 400 eV": 6.5, "S_h and Te_sv_GW at 900 eV": -1.1}}, {"distance_Å": 1.6, "all_electrons_eV": 8.081, "VASP_eV": {"S and Te at 400 eV": 8.456, "S_h and Te_sv_GW at 900 eV": 7.938}, "error_in_%": {"S and Te at 400 eV": 4.6, "S_h and Te_sv_GW at 900 eV": -1.8}}, {"distance_Å": 1.8, "all_electrons_eV": -0.194, "VASP_eV": {"S and Te at 400 eV": -0.197, "S_h and Te_sv_GW at 900 eV": -0.279}}, {"distance_Å": 2.0, "all_electrons_eV": -3.413, "VASP_eV": {"S and Te at 400 eV": -3.469, "S_h and Te_sv_GW at 900 eV": -3.455}}, {"distance_Å": 2.2, "all_electrons_eV": -4.265, "VASP_eV": {"S and Te at 400 eV": -4.306, "S_h and Te_sv_GW at 900 eV": -4.284}}]}, "notes_on_the_results": {"doubts": ["At 0.4 Å the outermost electron's level is bound by under 1 eV, if at all, so the basis may hold it too tightly."]}, "run_times": ["a free atom's levels in PySCF, in r²SCAN and then Hartree–Fock, to choose its frozen core, 2 runs (1 atoms): 3 to 5 s each on 16 vCPUs (AMD EPYC).", "all-electron runs of a free atom in PySCF: a search of its configurations in r²SCAN, and then LDA, PBE0, ωB97M-V, Hartree–Fock, MP2 and CCSD(T), 2 runs (1 atoms): 8 to 67 s each on 16 vCPUs (AMD EPYC, Intel Xeon).", "all-electron runs of the pair at each distance in PySCF: a search of its configurations in r²SCAN, and then LDA, PBE0, ωB97M-V, Hartree–Fock, MP2 and CCSD(T) (2 atoms): 2,367 s on 32 vCPUs (Intel Xeon).", "a search of the pair's configurations, in all-electron Hartree–Fock in PySCF (2 atoms): 547 s on 16 vCPUs (AMD EPYC).", "all-electron r²SCAN single points without spin in PySCF, of the pair and its atoms (2 atoms): 60 s on 16 vCPUs (AMD EPYC)."]}